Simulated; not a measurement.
{"formula": "NdEr3S6", "space_group": "P2_1/m", "property": "point defect", "of": {"defect": "Nd vacancy"}, "method": {"name": "HSE06 supercell at one k-point, with the atoms held where r²SCAN left them after a search in PBEsol, and corrected for its size", "program": "VASP 6.6.1, with our DFT code for the band gap and the permittivities, and pydefect 0.10.1 for the correction"}, "notes": ["Charges from +1 to −3 were calculated, in a supercell of 60 atoms whose images lie 11.0 Å apart. There, at one mean-value k-point, away from Γ, VASP relaxed 46 defect structures with PBEsol, and then, with r²SCAN, the best at each charge that the defect held. A relaxation stops, often at its first step in the second functional, once it is predicted to gain under 4 meV more in the first or 8 meV in the second, and that gain is counted. One that runs out of steps may have up to 50 meV left. The size correction (after Kumagai and Oba) uses a static permittivity of 14.3 to 16.9 by axis.", "At a charge of −1 or above, the vacancy's holes can bond the anions around it in many ways. So further starting structures brought those anions together, or moved one towards the empty site. The most promising new structures, if any, were also relaxed in r²SCAN, and count where it finds them clearly lower. A still lower one isn't ruled out.", "Only the nearest neighbours are listed, so longer bonds may be left out.", "The remaining notes are on the crystal's structure and ground state.", "Nd and Er are calculated as trivalent, with their 4f electrons held in the core, so those moments and levels are left out. Their PAW files are pslibrary's, regenerated with an added f projector that was set by agreement with VASP.", "The gap in r²SCAN is typically 20 to 30% too narrow, by our tests."], "caution": "Some of these results are doubtful; see the notes after them.", "values": {"host_band_gap_eV": 1.8, "stable_charges": null, "transition_levels": [{"charges": "+1/-1", "above_valence_band_eV": null, "below_conduction_band_eV": null}, {"charges": "-1/-3", "above_valence_band_eV": 1.04, "below_conduction_band_eV": 0.76}]}, "structure": {"cell": {"a": 10.992, "b": 3.952, "c": 11.262, "beta": 108.85}, "sites": [["Nd", "2e", 0.0492, 0.25, 0.1952], ["Er", "2e", 0.1614, 0.25, 0.5868], ["Er", "2e", 0.4412, 0.25, 0.3328], ["Er", "2e", 0.6801, 0.25, 0.0019], ["S", "2e", 0.1186, 0.25, 0.9635], ["S", "2e", 0.3944, 0.25, 0.5584], ["S", "2e", 0.4777, 0.25, 0.1117], ["S", "2e", 0.7343, 0.25, 0.7719], ["S", "2e", 0.8027, 0.25, 0.2513], ["S", "2e", 0.9182, 0.25, 0.5932]], "relaxed_in": "r²SCAN", "starting_structure": "a calculated one from the Materials Project"}, "ground_state": {"method": "r²SCAN", "program": "our DFT code", "energy_above_hull_meV_per_atom": 0, "magnetic_order_without_4f_moments": "none"}, "notes_on_the_results": {"notes": ["VASP then ran HSE06 on five of the defect's structures and on the perfect cell, with the atoms held. Those are the states that were stable in r²SCAN or might become so, and the hybrid hasn't tested any other charge. The valence-band top is the perfect cell's highest level, moved by r²SCAN's step from its k-point to the true top, and the gap of 1.8 eV is HSE06's by our DFT code. The 4f electrons of Nd and Er are held in the core, so any band edge, level or trapping that they would bring is left out.", "As the Fermi level rises through the gap, the defect's charge seems to go from +1 to −1, then −3. (+1/−1) isn't settled: at a charge of 0, its hole might trap itself in so polar a crystal, and no distortion that would trap it was calculated. Whatever that state's energy, the charges +1 and −1 cross 0.67 eV above the valence-band top and 1.13 eV below the conduction-band bottom, so the acceptor level is at least that deep. The charge of +1 may not be stable at all, since the state at a charge of 0 may lie lower. (−1/−3) lies 1.04 eV above the valence-band top and 0.76 eV below the conduction-band bottom. It takes more than one electron at once (negative U), and there the charge −2 lies 0.38 eV higher.", "Counting from the valence-band top, the study from r²SCAN's energies, in the same gap, has (+1/−1) unsettled at 0.61 eV; (−1/−3) at 0.95 eV.", "At a charge of −3, its 8 nearest S (at first 2.89 to 3.03 Å away) move about 0.1 Å outwards. At a charge of −1, its 8 nearest S (at first 2.89 to 3.03 Å away) move by up to 0.2 Å outwards and 0.7 Å inwards, and two S have formed a bond of 2.10 Å. At a charge of +1, one S atom nearby moves 2.3 Å towards the site, and then has 2 S at 2.09 to 2.14 Å."], "on_the_method": {"known_error": "This sort of defect wasn't checked systematically, but donors' levels deeper than 0.1 eV were 0.3 eV from measured ones on average, and anion vacancies' 0.5 eV."}}, "run_times": {"this_property": ["Our DFT code, r²SCAN single point (20 atoms, 24 k-points): 19 s on 4 vCPUs (Intel Xeon).", "Our DFT code, HSE06 single point (20 atoms, 48 k-points): 1.9 min on 32 vCPUs (AMD EPYC).", "Our DFT code, r²SCAN single point with band energies (20 atoms, 48 k-points, bands at 4 k-points): 24 s on 4 vCPUs (Intel Xeon).", "Our DFT code, r²SCAN DFPT Γ-point phonons, permittivity and Born charges with their ground state (20 atoms, 48 k-points, 336-point k-mesh for the field's response in a reduced basis): 34 min on 16 vCPUs (Intel Xeon).", "pydefect, finite-size charge corrections, 61 runs: 2 to 6 s each on 4 vCPUs (AMD EPYC), summing to 2.9 min.", "Its runs, timed or not, include those on the perfect crystal, and the semilocal search for the defect's structures."]}}